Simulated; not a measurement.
{"formula": "BiAlCrO6", "space_group": "P4_2nm", "property": "magnetic ordering temperature, exchange couplings and magnons", "method": {"name": "r²SCAN fit to collinear orders' energies, with a classical Monte Carlo", "program": "The DFT code and UppASD 6.0.2", "known_error": "On insulators in our tests, it came within a quarter of the measured ordering temperature for 8 of 17, and was mostly too high."}, "notes": ["The couplings are from the energies of collinear orders, with the relaxed crystal held. 14 runs were made, in cells of up to 36 atoms. The k-meshes have 50 to 100 points.", "The magnons are from linear spin-wave theory without anisotropy.", "The Curie–Weiss temperature is much rougher than an ordering temperature, and can have the wrong sign where couplings compete.", "A coupling's neighbours are the number of such pairs that an atom of its first site has, on average.", "With the same couplings, quantum spins S would have mean-field and Curie–Weiss temperatures (S + 1)/S times as large as these classical ones.", "For Cr, Mn, Fe and Ni, r²SCAN's couplings are about 1.2 to 2.2 times too strong (judging by Alaei et al., arXiv:2504.15764). Classical spins order too low, which partly hides that in the temperature.", "The values leave out spin–orbit coupling.", "The remaining notes are on the crystal's structure and ground state.", "r²SCAN can choose the wrong magnetic order, or give one to a crystal that really has none."], "caution": "Some of these results are doubtful; see the notes after them.", "structure": {"cell": {"a": 4.56, "c": 9.142}, "sites": [["Bi", "2a", 0, 0, 0], ["Al", "2a", 0, 0, 0.3347], ["Cr", "2a", 0, 0, 0.6682], ["O", "4c", 0.1783, 0.1783, 0.4993], ["O", "4c", 0.206, 0.206, 0.1798], ["O", "4c", 0.2043, 0.2043, 0.8205]], "relaxed_in": "r²SCAN", "starting_structure": "a calculated one from the Alexandria database"}, "values": {"neel_temperature_K": 25, "mean_field_temperature_K": 39, "curie_weiss_temperature_K": -77, "model_keeps_the_order": true, "magnon_bandwidth_meV": 13, "fastest_magnon_speed_km_per_s": 6.9, "slowest_magnon_speed_km_per_s": 3.6, "mean_spins_with_what_they_induce_μB": {"Cr": 2.0}, "chief_couplings": [{"pair": "Cr–Cr", "distance_Å": 4.56, "neighbours": 4, "spins": "opposed", "J_meV": -1.59}, {"pair": "Cr–Cr", "distance_Å": 5.59, "neighbours": 4, "spins": "opposed", "J_meV": -2.14}, {"pair": "Cr–Cr", "distance_Å": 5.59, "neighbours": 4, "spins": "parallel", "J_meV": -0.46}, {"pair": "Cr–Cr", "distance_Å": 6.45, "neighbours": 2, "spins": "parallel", "J_meV": -1.51}]}, "ground_state": {"method": "r²SCAN", "program": "dft", "energy_above_hull_meV_per_atom": 158, "magnetic_order": "antiferromagnetic"}, "notes_on_the_results": {"notes": ["They are fitted to E = −Σ J e·e over pairs of unit vectors, so a positive J favours parallel spins. There are 5 couplings, out to 9.1 Å, which take in those of longer bonds. Of the couplings, 1 is too small to tell from none, and taken as none. The fit has no separate term for 4 bonds within that reach, the shortest at 6.45 Å, so their couplings are either missing or taken in by others. The fit misses the energies by 0.16 meV per spin, where those energies span 15 meV per spin. So large a misfit could hide weak couplings that matter, so the results are rough.", "All of one atom's couplings add up to: Cr +10.0 meV. In such a sum each counts as positive where it favours this order. In the model, parallel spins lie 15 meV per spin above this order, with the structure held.", "In the model this order is stable against every small turn, so no spiral, canting or other order lies lower.", "Couplings that oppose this order cancel 33% of those that favour it. The Monte Carlo's figure is sensitive to errors in that share.", "The remaining notes are on the crystal's structure and ground state.", "The ground state's band edges weren't searched for again with spin–orbit coupling, so its gap with that may be too wide.", "Without a U, the gap in r²SCAN of a compound with moments on an open d shell can be several times too narrow."]}, "run_times": {"this_property": ["r²SCAN single point, 12 runs (36 atoms, spin-polarised): from 10 s (75 k-points) to 24 s (60 k-points) on 16 vCPUs (AMD EPYC), summing to 3.5 min.", "r²SCAN single point, 2 runs (18 atoms, 100 k-points, spin-polarised): 20 to 27 s each on 4 vCPUs (AMD EPYC).", "UppASD, classical Heisenberg Monte Carlo temperature scan with the model's ground state and spin waves (4 spins and 28 couplings per cell, supercells of some thousands of spins): 14 s on 16 vCPUs (Intel Xeon).", "Together these used 63 vCPU-minutes."]}}